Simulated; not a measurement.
{"formula": "InTe5", "space_group": "Cm", "property": "phonon-limited electrical resistivity", "method": {"name": "An attempt at harmonic phonons and their coupling to the electrons by linear response in r²SCAN, without spin–orbit coupling", "program": "dft", "known_error": "In our tests, several metals that have been made had an imaginary phonon in PBEsol, and of the 48 that didn't, three had one in r²SCAN."}, "notes": ["The run wasn't on the structure given, but on the one to which it relaxes again in r²SCAN without dispersion forces."], "caution": "The crystal's structure or ground state is in some doubt; see the notes after the results.", "structure": {"cell": {"a": 7.647, "b": 4.276, "c": 11.481, "beta": 90.99}, "sites": [["In", "2a", 0, 0, 0], ["Te", "2a", 0.0675, 0, 0.4991], ["Te", "2a", 0.321, 0, 0.8567], ["Te", "2a", 0.3676, 0, 0.3366], ["Te", "2a", 0.6576, 0, 0.1462], ["Te", "2a", 0.7024, 0, 0.6615]], "relaxed_in": "r²SCAN+rVV10", "starting_structure": "a calculated one from the Alexandria database"}, "values": {"resistivity_300K_microohm_cm": null}, "ground_state": {"method": "r²SCAN+rVV10", "program": "dft", "energy_above_hull_meV_per_atom": 97, "magnetic_order": "none"}, "notes_on_the_results": {"notes": ["No value is given. Its phonons are real at the calculated wavevectors but come out imaginary between them, as they do in a crystal that is nearly unstable, or on a mesh that is too coarse. One such is 2.5i meV, at q = (0.25, 0, 0.12) in the reciprocal axes of the cell that is given, which may be a real instability or the interpolation's fault.", "The remaining notes are on the crystal's structure and ground state.", "The crystal's relaxation moved far from the starting structure."]}, "run_times": {"this_property": ["r²SCAN single point (6 atoms, 48 k-points): 15 s on 4 vCPUs (Intel Xeon).", "r²SCAN relaxation, 2 runs (6 atoms): 4.6 min (540 k-points, 14 steps) and 8.2 min (225 k-points, 21 steps) on 16 vCPUs (Intel Xeon).", "r²SCAN DFPT electron–phonon coupling with its ground state, Boltzmann resistivity and Eliashberg equations, stopped early after an imaginary phonon, 2 runs (6 atoms, 243 k-points, 9-point q-mesh): 62 to 75 min each on 60 vCPUs (Intel Xeon).", "Together these used 141 vCPU-hours."]}}